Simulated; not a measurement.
{"formula": "CuS2O6F2", "space_group": "P-1", "property": "electric field gradients and quadrupole couplings", "method": {"name": "r²SCAN+U+rVV10 (U = 3 eV on Cu)", "program": "dft", "known_error": "In our tests on 74 crystals, none a known magnet or with a U, 83 quadrupole couplings lay typically 10% from the measured ones, but small ones can be far off, and in four salts with nearly degenerate d orbitals Fe's Mössbauer splittings were mostly 1.6 to 3 times too large."}, "notes": ["The gradients are for atoms at rest. Vzz is the tensor's principal value of largest size. A coupling is the size of eQVzz/h, for the isotope's tabulated quadrupole moment Q (Stone, IAEA, INDC(NDS)-0833, 2021). A site's number counts its element's sites in the structure's order.", "The gradients are those of the magnetic state, whose order, uneven filling of the orbitals or slight distortion can give a site a gradient or an asymmetry that the structure's symmetry forbids. Where it makes a site's atoms differ, the largest is given. An NQR line leaves out the hyperfine field of that order, which would split it.", "The remaining notes are on the crystal's structure and ground state.", "In our tests on ten oxides and oxychlorides of divalent Cu, the gap in r²SCAN with a U missed measured ones by 0.4 eV on average, and was from 1.0 too narrow to 0.4 too wide.", "r²SCAN+U+rVV10 can choose the wrong magnetic order, or give one to a crystal that really has none.", "With a U, an order of the d orbitals can distort a crystal far more than it really does."], "caution": "The crystal's structure or ground state is in some doubt; see the notes after the results.", "values": {"sites": {"Cu": {"Vzz_1e21_V_per_m2": -24.9, "asymmetry": 0.02, "Vzz_axis": "at 86° to its shortest bond (to O)", "isotope": "63Cu", "quadrupole_coupling_size_MHz": 133, "highest_NQR_line_MHz": 66.3}, "S": {"Vzz_1e21_V_per_m2": 7.81, "asymmetry": 0.31, "isotope": "33S", "quadrupole_coupling_size_MHz": 13.1, "highest_NQR_line_MHz": 6.66}, "O1": {"Vzz_1e21_V_per_m2": 14.2, "asymmetry": 0.21, "isotope": "17O", "quadrupole_coupling_size_MHz": 8.79, "highest_NQR_line_MHz": 2.61}, "O2": {"Vzz_1e21_V_per_m2": 12.9, "asymmetry": 0.15, "isotope": "17O", "quadrupole_coupling_size_MHz": 8.0, "highest_NQR_line_MHz": 2.39}, "O3": {"Vzz_1e21_V_per_m2": 14.1, "asymmetry": 0.26, "isotope": "17O", "quadrupole_coupling_size_MHz": 8.73, "highest_NQR_line_MHz": 2.58}, "F": {"Vzz_1e21_V_per_m2": 24.6, "asymmetry": 0.01}}}, "structure": {"cell": {"a": 4.766, "b": 4.928, "c": 6.741, "alpha": 92.16, "beta": 91.14, "gamma": 117.68}, "sites": [["Cu", "1a", 0, 0, 0], ["S", "2i", 0.3395, 0.6746, 0.7682], ["O", "2i", 0.0616, 0.7058, 0.8235], ["O", "2i", 0.3221, 0.3831, 0.8054], ["O", "2i", 0.3621, 0.0558, 0.1743], ["F", "2i", 0.3285, 0.6842, 0.5378]], "relaxed_in": "r²SCAN+U+rVV10 (U = 3 eV on Cu)", "starting_structure": "a calculated one from the Alexandria database"}, "ground_state": {"method": "r²SCAN+U+rVV10", "program": "dft", "energy_above_hull_meV_per_atom": 0, "magnetic_order": "ferromagnetic", "kind_of_order_is_decided_in_this_method": false}, "notes_on_the_results": {"notes": ["By Löwdin's projections, Cu's d orbitals hold 9.17 electrons, and dxy + dx²−y² − (dxz + dyz)/2 − dz² is −0.76, with z along the axis of Vzz. These counts move charge from anions to cations, so they compare only between sites with like neighbours, and to about 0.03 electron. A positive imbalance makes Vzz more positive, but uneven p orbitals, which aren't counted, often outweigh it.", "The remaining notes are on the crystal's structure and ground state.", "The crystal's relaxation began in space group P-3 with 11 atoms in the primitive cell, and didn't keep that symmetry.", "The magnetic order is undecided, since the lowest states are too close to rank with confidence.", "The gap depends on the order: in r²SCAN+U+rVV10 and on the same k-points, another state, with opposed spins and no net moment, has a gap that is 0.13 eV wider.", "The electrons with a U may settle in several states, and this is the lowest that a search found in this cell."]}, "run_times": {"this_property": ["r²SCAN+U+rVV10 single point with electric field gradients (11 atoms, 320 k-points, spin-polarised): 32 s on 16 vCPUs (AMD EPYC).", "r²SCAN+U+rVV10 single point (11 atoms, 320 k-points, spin-polarised): 34 s on 16 vCPUs (AMD EPYC).", "Together these used 18 vCPU-minutes."]}}